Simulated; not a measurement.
{"formula": "Mg2GeO4", "space_group": "Imma", "property": "point defect", "of": {"defect": "interstitial Mg"}, "method": {"name": "r²SCAN supercell at one k-point, searched from several starting structures in PBEsol, corrected for its size, and set against HSE06's band edges", "program": "VASP 6.6.1, with our DFT code for the band edges and the permittivity, and pydefect 0.10.1 for the correction"}, "notes": ["Charges from +2 to 0 were calculated, in a supercell of 84 atoms whose images lie 10.2 Å apart. There, at one mean-value k-point, away from Γ, VASP relaxed seven defect structures with PBEsol, and then, with r²SCAN, the best at each charge that the defect held. A relaxation stops, often at its first step in the second functional, once it is predicted to gain under 4 meV more in the first or 8 meV in the second, and that gain is counted. One that runs out of steps may have up to 50 meV left. The size correction (after Kumagai and Oba) uses a static permittivity of 7.1 to 12.8 by axis.", "Only its likeliest places were calculated, so a lower one may have been missed. Only the nearest neighbours are listed, so longer bonds may be left out. HSE06 often makes so wide a gap too narrow, by a few tenths of an eV or, in the widest, by over 2 eV, so levels may lie further from one edge or both than is given, and one just inside the true gap may be missed. The edges' error also passes into the formation energies of charged states, and of those with a shallow or localised carrier.", "The remaining notes are on the crystal's structure and ground state.", "The gap in r²SCAN is typically 20 to 30% too narrow, by our tests."], "caution": "Some of these results are doubtful; see the notes after them.", "structure": {"cell": {"a": 5.891, "b": 5.871, "c": 8.355}, "sites": [["Mg", "4c", 0.25, 0.25, 0.25], ["Mg", "4e", 0, 0.25, 0.6396], ["Ge", "4a", 0, 0, 0], ["O", "8h", 0, 0.0141, 0.2208], ["O", "8i", 0.2221, 0.25, 0.0007]], "relaxed_in": "r²SCAN", "starting_structure": "a guess, made by putting other elements into another crystal's structure, and relaxing or resizing it with learned potentials"}, "values": {"host_band_gap_eV": 4.93, "stable_charges": [2, 1], "further_charges_may_be_stable": true, "transition_levels": [{"charges": "+2/+1", "above_valence_band_eV": null, "below_conduction_band_eV": null}], "formation_energy_with_fermi_level_at_valence_band_top_eV": {"+2": -2.3, "+1": null}, "formation_energy_with_fermi_level_in_mid_gap_eV": 2.62, "growth_for_these_energies": {"favours_the_defect": "most", "chemical_potentials_from_elements_at_0_K_eV": {"Mg": -3.26}, "in_equilibrium_with": ["the phases into which the crystal would decompose, in its place", "elemental Ge", "solid MgGeO₃ from the Materials Project", "solid Mg₁₄Ge₅O₂₄ from the Materials Project"]}, "opposite_growth": {"chemical_potentials_from_elements_at_0_K_eV": {"Mg": -4.99}, "in_equilibrium_with": ["the phases into which the crystal would decompose, in its place", "O₂ gas at 1000 K and 1 bar", "solid MgGeO₃ from the Materials Project", "solid Mg₁₄Ge₅O₂₄ from the Materials Project"], "adds_to_formation_energy_eV": 1.73}, "unpaired_electrons": {"+2": 0, "+1": 1}}, "ground_state": {"method": "r²SCAN", "program": "our DFT code", "energy_above_hull_meV_per_atom": 52, "magnetic_order": "none"}, "notes_on_the_results": {"notes": ["Aligned by the mean electrostatic potential, HSE06's valence-band top lies 0.87 eV below r²SCAN's, and its conduction-band bottom 0.27 eV above r²SCAN's, whose gap is 3.78 eV with the supercell's settings. Unless it is said below, a deep level stays put while those edges move, so its depth changes by that edge's shift.", "It isn't known whether the defect can turn negative.", "At a charge of +2, it has 5 O at 1.87 to 2.20 Å, and one Mg atom has moved 1.5 Å away from it. At a charge of +1 the defect has the localised electron. 39% of its orbital is on one Ge, with 44% in all on four O nearby. The Ge's 6 bonds to O, of 1.84 to 2.08 Å, change by between −0.03 and +0.41 Å. Another bond of 2.17 Å, between one Ge and one O, shortens by 0.20 Å.", "These energies put the crystal 34 meV per atom above its competing phases of other formulas, so it is taken as level with them, which narrows the chemical potentials' range or fixes them. From its element at 0 K, whatever else that would form, it costs 3.26 eV less.", "The following capture's numbers are only for information, and aren't settled, since the energy of one of its two charges isn't. At a charge of +1 the defect can capture a hole from the valence-band top, which frees 4.47 eV. The atoms then move, by 3.1 amu^½ Å in mass-weighted distance, and give 2.01 eV to phonons, so the emission peaks at 2.46 eV. Of that relaxation, 0.51 eV is the correction for the cell's size, mostly for the ions' polarisation beyond it. The motion and its forces are only those within the cell. By the forces that set off that motion, the phonons' mean energy is 61 meV, and so the Huang–Rhys factor is 33. That makes the band 0.82 eV wide at half its height in the cold, and 0.91 eV at 300 K. The two states' parabolas cross 0.75 eV up, which is the classical barrier to capture without light. Any error in HSE06's gap passes into these energies.", "At a charge of +1 the electron is loosely trapped. In our tests such ones came out up to 1.1 eV deeper than in HSE06, so that charge's energy and levels aren't settled. Whether a charge more negative than +1 is stable isn't known, since that turns on an energy that this method can't give.", "These numbers aren't settled, and are only for information. With the Fermi level at the valence-band top, the formation energy came out at 2.17 eV at a charge of +1 and 7.04 eV or less at 0. A bound isn't a run's energy, but that of the next charge with a weakly bound carrier added. A localised carrier's energy is from an orbital of the distorted cell without it, and moves with its band edge from r²SCAN to HSE06. Counted from the valence-band top, the runs put the level (+2/+1) at 4.47 eV.", "O₂ is taken as no richer than at 1000 K and 1 bar, and all else is at 0 K. With the Fermi level less than 1.15 eV above the valence-band top its energy is below zero, so it would form until it had pushed the Fermi level back.", "The remaining notes are on the crystal's structure and ground state.", "The crystal lies 52 meV per atom above another structure of this formula, a measured one (COD 9010486) in space group Fd-3m."], "on_the_method": {"known_error": "This sort of defect wasn't checked systematically, but donors' levels deeper than 0.1 eV were 0.4 eV from measured ones on average, and anion vacancies' 0.6 eV; formation energies were 0.5 eV off for Schottky and Frenkel pairs, nearly all in halides, and a like calculation of neutral oxygen vacancies was 0.8 eV off."}}, "run_times": {"this_property": ["Our DFT code, r²SCAN single point (14 atoms, 72 k-points): 4 s on 4 vCPUs (AMD EPYC).", "Our DFT code, HSE06 single point with band energies (14 atoms, 48 k-points, bands at 2 k-points): 36 s on 16 vCPUs (AMD EPYC).", "Our DFT code, r²SCAN single point with band energies (14 atoms, 5×5×5 k-mesh, bands at 4 k-points): 5 s on 4 vCPUs (AMD EPYC).", "Our DFT code, r²SCAN DFPT Γ-point phonons, permittivity and Born charges with their ground state (14 atoms, 72 k-points, further k-points of its own for the field's response): 20 s on 16 vCPUs (AMD EPYC).", "pydefect, finite-size charge corrections, 10 runs: 2 s each on 4 vCPUs (Intel Xeon), summing to 20 s.", "Its runs, timed or not, include those on the perfect crystal, and any on an element, but not those behind its hull of competing phases."]}}